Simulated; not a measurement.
{"fragment": "Mo(NH)I2", "formula": "MoHNI2", "face": "β-Mo₂N(001)", "about": "Part of a network of reactions for the thermal atomic layer deposition of Mo2N on itself. The slab was cut from the crystal at rev-vdW-DF2's lattice (a = 4.244, c = 7.987 Å), and is 10.3 Å thick, with its lowest 67% of atoms held and Mo and N outermost. In rev-vdW-DF2 it had the lowest surface energy of 12 endings with the film's own formula, of 8 low-index faces that aren't polar, each in its smallest cell. In rev-vdW-DF2's tests of this slab with Cl, CO and an adatom, a finer k-mesh than the energies' moved an energy of adsorption by up to 0.03 eV (1.3%), a wider cell (where the site was the same) by 0.01 eV (0.4%), and more held layers by 0.01 eV (0.6%), where the percentages are of those energies' mean size. In rev-vdW-DF2 3.5% of the bulk crystal's phonon modes are imaginary, down to 125i cm⁻¹, so it may distort, though this slab didn't. By that functional's static energies this ending would take up more N wherever the film is stable, so a lone fragment here binds to a face that would probably be partly covered. Vibrations are taken on a rigid slab, so by the reduced mass the stretch of a bond to one of its N, other than H's, can be a quarter or more too low. The film is taken to be this form of the crystal, though it may grow in another, or be amorphous.", "method": "Plane-wave PAW DFT. rev-vdW-DF2 made the structures and vibrations, from starts that learned potentials proposed, and r²SCAN+rVV10, optB88-vdW and RPBE are single points on those structures. optB88-vdW is close kin to rev-vdW-DF2, so their agreement shows little, and RPBE has no dispersion, so it binds large fragments too weakly. A star marks what is adsorbed. Each fragment is alone in its cell on a clean face, where a film that grows is crowded and rough. Energies are electronic, with no zero-point energy unless they say so. The slab is Mo72N36, with its lowest 72 atoms held, in a cell of 1.08 nm² by 25 Å, with a dipole correction. Its k-mesh is 2×2 shifted for structures and 3×3 shifted for energies, which are extrapolated from a Gaussian smearing of 0.2 eV. Each energy had a search for lower electronic states. rev-vdW-DF2's also tested for a magnet, and the other methods have spin only where it found one. Free molecules and solids were relaxed in rev-vdW-DF2 too, in cells and meshes of their own, and each method has one cutoff for them and the slab. Atoms count as bonded within 1.22 times the sum of their covalent radii plus 0.1 Å, and hollows of different stacking aren't told apart. Wavenumbers are with the slab held still, so by the reduced mass the stretch of a bond to one of its atoms is too low, by up to about half where that atom is much the lighter.", "search": "The learned potential PET-MAD relaxed 112 starts, which were made by docking it at random sites. It then tried 64 changes to the lowest. Another learned potential relaxed 144 more starts. DFT relaxed 6 of the proposed structures.", "known_errors": ["Against 9 binding energies of H, O and small molecules on Ru, Rh and Ir, derived from measurements, the mean absolute error was 0.33 eV (29% of the mean size) in rev-vdW-DF2, 0.49 (43%) in r²SCAN+rVV10, 0.33 (29%) in optB88-vdW and 0.29 (25%) in RPBE. In rev-vdW-DF2, all of them were too strong. RPBE's error is mostly that of NH₃ and two alkanes, which it binds too weakly or not at all. In rev-vdW-DF2, 7 differences between them of over 0.2 eV (0.61 on average) were 25% off, and 100% had the right sign. So rev-vdW-DF2 missed our pass mark (0.2 eV and 25%, with differences under 50% off and 85% right in sign). Trends between faces are barely tested. No measured case had a halogen, a precursor or a large ligand, or was on Mo or a compound.", "In all 26 whole reactions that were checked against tabulated enthalpies (of metal halides, carbonyls and RuO₄), all four methods put the way from the gaseous precursor to the film too far uphill, by a mean 1.6 to 1.9 eV a molecule (47% to 57% of the mean size). Their spread doesn't show this error, and how it's shared among the steps is unknown.", "A random 75 early fragments were searched again, about three times as hard and from another seed. In rev-vdW-DF2 that found a state over 0.1 eV lower (3% of a mean formation energy) in 6 of them, by at most 0.8 eV. The larger ones among them had had about 50 to 65 starts on PET-MAD, where later ones have 112."], "first_starts_that_became_something_else_on_PET-MAD": {"Mo(NH)I* + I*": 73}, "formation_energy_eV": {"reaction": "Mo(solid) + 2 HI(g) + NH3(g) → Mo(NH)I2* + 2 H2(g)", "rev-vdW-DF2": -3.99, "r²SCAN+rVV10": -4.39, "optB88-vdW": -4.27, "RPBE": -2.42, "range": "1.97 eV, 52% of their mean size (0.40 eV without RPBE)", "signs": "agree"}, "in_rev-vdW-DF2": {"bonded": "Mo to 3 Mo; I to 2 Mo (×2); N to 1 Mo", "bonds_to_the_slab_Å": {"Mo1–Mo(s)": [2.29, 2.81, 3.08], "I2–Mo(s)": [2.8, 3.12], "I3–Mo(s)": [2.96, 3.32], "N4–Mo(s)": [2.06]}, "own_bonds_Å": {"Mo1–I2": 3.06, "Mo1–I3": 2.95, "Mo1–N4": 1.9, "N4–H5": 1.03}, "bader_charge_e": -0.96, "bader_charges_e": {"Mo1": 0.76, "I2": -0.42, "I3": -0.46, "N4": -1.2, "H5": 0.36}, "work_function_eV": {"clean": 4.15, "with_it": 4.08}, "d_band_centre_of_the_bonded_atoms_when_clean_eV": -0.31, "largest_move_of_a_slab_atom_Å": 0.34, "wavenumbers_cm-1": "22 39 52 68 82 112 123 138 210 225 468 495 645 789 3336", "poses_and_their_eV_above_it_on_the_structures_mesh": [["Mo to 3 Mo; I to 2 Mo (×2); N to 1 Mo", 0.0], ["Mo to 4 Mo and 1 N; I to 3 Mo; I to 2 Mo; N to 2 Mo", 0.07], ["Mo to 2 Mo and 1 N; I to 1 Mo (×2); N to 2 Mo", 0.28], ["Mo to 2 Mo and 1 N; I to 1 Mo; I to 3 Mo; N to 2 Mo", 0.36]], "structure_Å": "Mo1 0.00 0.00 1.68; I2 -1.85 2.38 2.22; I3 -2.42 -1.51 2.43; N4 1.79 -0.63 1.82; H5 2.40 -0.47 2.63; Mo(s) -0.60 -0.99 -0.30; Mo(s) -0.53 2.00 -0.22; Mo(s) 2.30 -0.93 -0.15; Mo(s) -3.59 1.99 -0.35; Mo(s) -3.66 -1.12 -0.23"}, "doubts": ["Some of these results are doubtful; see the notes after them."], "notes_on_the_results": {"doubts": ["It had the program's warning on its electronic state: density in vacuum.", "In DFT 2 of its 6 starts didn't stay whole, and the lowest of those became Mo(NH)* + 2 I*, so this minimum may be a high and short-lived one, whose energy is no guide to how strongly the face binds it."]}, "run_times": ["a search for a fragment's poses with the learned potential PET-MAD (113 atoms): 806 s on 16 vCPUs (AMD EPYC).", "relaxations with a learned potential, and not DFT (113 atoms): 23 s on one shared H100.", "rev-vdW-DF2 relaxation of a slab, 7 runs (108 to 113 atoms): 56 to 471 s each on 16 vCPUs (AMD EPYC, Intel Xeon).", "rev-vdW-DF2 single point on a slab, with a search for lower electronic states, 4 runs (108 to 113 atoms): 35 to 515 s each on 16 vCPUs (AMD EPYC, Intel Xeon).", "r²SCAN+rVV10 single point on a slab, with a search for lower electronic states, 2 runs (108 to 113 atoms): 301 to 332 s each on 16 vCPUs (Intel Xeon).", "optB88-vdW single point on a slab, with a search for lower electronic states, 2 runs (108 to 113 atoms): 81 to 247 s each on 16 vCPUs (AMD EPYC, Intel Xeon).", "RPBE single point on a slab, with a search for lower electronic states, 2 runs (108 to 113 atoms): 128 to 180 s each on 16 vCPUs (Intel Xeon).", "rev-vdW-DF2 force constants of an adsorbate by finite differences in the DFT code (113 atoms): 623 s on 16 vCPUs (AMD EPYC)."]}